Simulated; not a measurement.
{"formula": "YAsO4", "space_group": "I4_1/amd", "property": "point defect", "of": {"defect": "O vacancy"}, "method": {"name": "HSE06 supercell at one k-point, with the atoms held where r²SCAN left them after a search in PBEsol, and corrected for its size", "program": "VASP 6.6.1, with our DFT code for the band gap and the permittivities, and pydefect 0.10.1 for the correction", "known_error": "Seven anion vacancies' levels were 0.5 eV from measured ones on average."}, "notes": ["Charges from +2 to 0 were calculated, in a supercell of 48 atoms whose images lie 9.5 Å apart. There, at one mean-value k-point, away from Γ, VASP relaxed six defect structures with PBEsol, and then, with r²SCAN, the best at each charge that the defect held. A relaxation stops, often at its first step in the second functional, once it is predicted to gain under 4 meV more in the first or 8 meV in the second, and that gain is counted. One that runs out of steps may have up to 50 meV left. The size correction (after Kumagai and Oba) uses a static permittivity of 8.9 to 10.2 by axis.", "Only the nearest neighbours are listed, so longer bonds may be left out.", "The remaining notes are on the crystal's structure and ground state.", "The gap in r²SCAN is typically 20 to 30% too narrow, by our tests."], "caution": "Some of these results are doubtful; see the notes after them.", "values": {"host_band_gap_eV": 6.11, "stable_charges": [2, 0], "further_charges_may_be_stable": true, "transition_levels": [{"charges": "+2/0", "above_valence_band_eV": 1.9, "below_conduction_band_eV": 4.21}]}, "structure": {"origin_choice": 2, "cell": {"a": 7.067, "c": 6.297}, "sites": [["Y", "4a", 0, 0.75, 0.125], ["As", "4b", 0, 0.25, 0.375], ["O", "16h", 0, 0.0686, 0.2008]], "relaxed_in": "r²SCAN", "starting_structure": "a calculated one from the Materials Project"}, "ground_state": {"method": "r²SCAN", "program": "our DFT code", "energy_above_hull_meV_per_atom": 0, "magnetic_order": "none"}, "notes_on_the_results": {"notes": ["VASP then ran HSE06 on three of the defect's structures and on the perfect cell, with the atoms held. Those are the states that were stable in r²SCAN or might become so, and the hybrid hasn't tested any other charge. The valence-band top is the perfect cell's highest level, moved by r²SCAN's step from its k-point to the true top, and the gap of 6.1 eV is HSE06's by our DFT code.", "As the Fermi level rises through the gap, the defect's charge goes from +2 to 0. (+2/0) lies 1.90 eV above the valence-band top and 4.21 eV below the conduction-band bottom. It takes more than one electron at once, but there the charge +1 lies 0.08 eV higher, so near that a negative U isn't shown. No negative state was found to be stable in the gap.", "Counting from the valence-band top, the study from r²SCAN's energies, in the same gap, has (+2/+1) at 1.73 eV; (+1/0) at 1.81 eV.", "At a charge of +2, one As atom nearby moves 1.0 Å away from the site, and then has 4 O at 1.66 to 1.89 Å. At a charge of 0, its nearest As (at first 1.69 Å away) moves about 0.25 Å inwards.", "At a charge of +1, HSE06 leaves a force of 0.8 eV/Å, net of any in the perfect cell, on an atom of a localised state that misses being stable by 0.08 eV, so that state might gain up to some tenths of an eV by relaxing.", "No run was made at a negative charge, since the search stops where PBEsol shows no level of the defect's own for more electrons, so such a state isn't ruled out.", "HSE06 often makes so wide a gap too narrow, by a few tenths of an eV or, in the widest, by over 2 eV, so levels may lie further from one edge or both than is given, and one just inside the true gap may be missed."]}, "run_times": {"this_property": ["Our DFT code, r²SCAN single point (12 atoms, 4×4×4 k-mesh): 3 s on 4 vCPUs (Intel Xeon 6975P-C).", "Our DFT code, HSE06 single point with band energies (12 atoms, 32 k-points, bands at 2 k-points): 23 s on 16 vCPUs (AMD EPYC).", "Our DFT code, r²SCAN single point with band energies (12 atoms, 5×5×5 k-mesh, bands at 4 k-points): 7 s on 4 vCPUs (AMD EPYC).", "Our DFT code, r²SCAN DFPT Γ-point phonons, permittivity and Born charges with their ground state (12 atoms, 4×4×4 k-mesh, further k-points of its own for the field's response): 17 s on 16 vCPUs (AMD EPYC).", "pydefect, finite-size charge corrections, 8 runs: 2 to 3 s each on 4 vCPUs, summing to 21 s.", "Its runs, timed or not, include those on the perfect crystal, and the semilocal search for the defect's structures."]}}